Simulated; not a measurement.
{"formula": "Bi2SbS4I", "space_group": "C2/m", "property": "spin–orbit splittings at the band edges", "method": {"name": "r²SCAN with spin–orbit coupling", "program": "dft", "known_error": "In our tests on 11 semiconductors with no atom heavier than tellurium, r²SCAN's split-off energies were typically 5% under the measured ones (in Carrier and Wei, arXiv:cond-mat/0403409), while its gaps are usually too narrow, and its spin splittings have had only one test against measurement (Sakano et al., arXiv:1205.3005)."}, "notes": ["The bands, and so the gap, were made self-consistent with spin–orbit coupling, with no atom moved.", "The crystal has an inversion, which with time reversal keeps every level twofold, so no band's spins are split.", "Coordinates of k are in the reciprocal axes of the conventional cell.", "The remaining notes are on the crystal's structure and ground state.", "The ground state's two gaps alone don't show whether spin–orbit coupling has inverted the bands.", "Without spin–orbit coupling, the gap in r²SCAN+rVV10 of a compound of Pb, Bi or Po can be far wider than the real one, as it is in PbTe and Bi₂Te₃.", "With spin–orbit coupling a gap in r²SCAN+rVV10 is usually too narrow, unless the bands are inverted, so it needn't be nearer the real one than the gap without."], "caution": "Some of these results are doubtful; see the notes after them.", "values": {"r²SCAN_gap_without_the_coupling_eV": 0.5, "r²SCAN_gap_with_the_coupling_eV": 0.17, "valence_top_at": "near k = (0, 0.25, 0.5)", "conduction_bottom_at": "zone-boundary point k = (1, 0, −0.5)", "valence_spin_splitting_meV": 0, "valence_spin_splitting_coefficient_α_eV_Å": 0, "conduction_spin_splitting_meV": 0, "conduction_spin_splitting_coefficient_α_eV_Å": 0}, "structure": {"cell": {"a": 12.906, "b": 3.971, "c": 9.054, "beta": 114.21}, "sites": [["Bi", "4i", 0.2152, 0, 0.7481], ["Sb", "2a", 0, 0, 0], ["S", "4i", 0.1665, 0, 0.3101], ["S", "4i", 0.3741, 0, 0.0593], ["I", "2d", 0, 0.5, 0.5]], "relaxed_in": "r²SCAN+rVV10", "starting_structure": "a calculated one from the Alexandria database"}, "ground_state": {"method": "r²SCAN+rVV10", "program": "dft", "energy_above_hull_meV_per_atom": 47, "magnetic_order": "none"}, "notes_on_the_results": {"notes": ["In so narrow a gap the coupling may have inverted the bands, which this calculation doesn't check.", "Without the coupling, neither edge is a threefold level that lies clear of the other bands, so no split-off energy is given."]}, "run_times": {"this_property": ["r²SCAN single point, 2 runs (8 atoms): 14 s (48 k-points) and 19 s (200 k-points) on 4 vCPUs (Intel Xeon).", "r²SCAN single point with band energies (8 atoms, 108 k-points, bands at 180 k-points): 4 s on 16 vCPUs (AMD EPYC).", "r²SCAN single point with band energies, 4 runs (8 atoms, 108 k-points): from 16 s (bands at 11 k-points) to 29 s (bands at 50 k-points) on 4 vCPUs (Intel Xeon), summing to 85 s.", "r²SCAN+SOC single point with band energies (8 atoms, 81 k-points, with a search for the band edges over many further k-points): 10 s on 16 vCPUs (Intel Xeon).", "Together these used 12 vCPU-minutes."]}}